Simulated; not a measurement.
{"formula": "Y3Co4Si4", "space_group": "Immm", "property": "orbital make-up of the electronic states", "method": {"name": "r²SCAN, with Löwdin's projections of the states", "program": "our DFT code", "known_error": "In our tests on 61 crystals, our DFT code and VASP agreed within 0.05 eV on a centre and 1 point on a share nine times in ten, but another choice of orbitals often changes a share by 10 to 60% of itself, and typically moves a centre by 0.1 eV, or by 0.3 for an early metal's d and 0.7 for a metal's p."}, "notes": ["Our DFT code projects the states on free atoms' orbitals, made orthogonal by Löwdin's method, and our own script averages over energy, so counts and shares are approximate.", "A shell's centre is the mean energy of the middle 80% of its filled states, over all its element's atoms, and its marks are the means around their 10% and 90% points. Its count includes its share of the bonds, so a formally empty shell has one too.", "Energies are from the Fermi level, and states are counted down to −12 eV, or −17 for Y 4d and Si 3p. A shell may have gaps between its marks, so its centre is a mean and needn't be a level. Weight in a distant band can pull a mark far out, and the centre too.", "Densities of states are of both spins, and are converged to about 5%, except beside narrow peaks and in dips. Those at the Fermi level are averaged over about 0.1 eV, so beside a steep edge they take in its tail.", "The rest of the states lies in shells that aren't named, such as most elements' outer s, or in no orbital, as between the atoms. Most metals' empty p shells aren't projected on, so their neighbours' counts and shares take in part of that weight.", "The d shell of Y is wide enough to take in part of the neighbours' states, so its weight in the filled states and at the Fermi level can be too high.", "The remaining notes are on the crystal's structure and ground state.", "r²SCAN puts the magnetic metals Cr, Fe and Co too low in energy beside many of their compounds, so one that has been made can seem unstable, most of all where that element is among its competing phases.", "r²SCAN can give a metal moments that are too large, or that the real one lacks, and can choose the wrong order."], "structure": {"cell": {"a": 3.869, "b": 3.949, "c": 23.449}, "sites": [["Y", "2a", 0, 0, 0], ["Y", "4j", 0.5, 0, 0.3519], ["Co", "4i", 0, 0, 0.25], ["Co", "4j", 0.5, 0, 0.0999], ["Si", "4i", 0, 0, 0.4491], ["Si", "4j", 0.5, 0, 0.1993]], "relaxed_in": "r²SCAN", "starting_structure": "a calculated one from the Alexandria database"}, "values": {"filled_shells": {"Y 4d": {"electrons_per_atom": 2.2, "centre_eV": -2.61, "lower_mark_eV": -7.3, "upper_mark_eV": -0.4}, "Co 3d": {"electrons_per_atom": 8.0, "centre_eV": -1.91, "lower_mark_eV": -3.5, "upper_mark_eV": -0.8}, "Si 3p": {"electrons_per_atom": 3.0, "centre_eV": -3.25, "lower_mark_eV": -5.5, "upper_mark_eV": -0.9}}, "states_at_the_fermi_level_per_eV_per_atom": 0.51, "mean_states_per_eV_per_atom_in_ranges_from_the_fermi_level": {"−1.5 to 0 eV": 1.05, "−0.3 to 0 eV": 0.58, "0 to 0.3 eV": 0.55, "0 to 1.5 eV": 0.6}, "shares_at_the_fermi_level_percent": {"Co 3d": 43, "Y 4d": 27, "Si 3p": 21, "the rest": 9}, "states_at_the_fermi_level_per_eV_per_atom_of_its_element": {"Y 4d": 0.51, "Co 3d": 0.6, "Si 3p": 0.3}}, "ground_state": {"method": "r²SCAN", "program": "our DFT code", "energy_above_hull_meV_per_atom": 72, "magnetic_order": "ferromagnetic"}, "notes_on_the_results": {"notes": ["Within 1.5 eV of the Fermi level the density of states, per eV and atom and averaged over about 0.1 eV, is highest (1.72) at −1.30 eV. Within 1.5 eV of the Fermi level it is lowest (0.33) at the upper end of that range."]}, "run_times": {"this_property": ["Our DFT code, r²SCAN single point with density of states (11 atoms, 9×9×9 k-mesh, 17×17×17 k-mesh for the density of states, spin-polarised): 2.0 min on 16 vCPUs (AMD EPYC)."]}}